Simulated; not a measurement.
{"formula": "SrGa2Br8", "space_group": "C2/m", "property": "relaxed structure and formation energy", "method": {"name": "r²SCAN+rVV10", "program": "dft", "known_error": "On crystals of molecules or chains in our tests, it missed measured formation enthalpies by 0.07 eV per atom and volumes by 3% on average. Its competing phases and elements may have used any of our builds. Put on one zero, their energies agreed within 0.13 meV per atom in nine of ten, but about one magnetic run in fifty ended in another state."}, "notes": ["The hull is built from a list of measured and predicted phases of these elements, in the same method. Most of those were relaxed by a learned potential and then loosely by DFT, which in a few left the potential's cell as it was.", "A label such as Br1 counts that element's sites, in the structure's order.", "The gap of a halide in r²SCAN+rVV10 is typically 25 to 35% too narrow, by our tests."], "caution": "Some of these results are doubtful; see the notes after them.", "values": {"formation_energy_eV_per_atom": -1.319, "energy_above_hull_meV_per_atom": 35, "cohesive_energy_eV_per_atom": 3.12, "band_gap_eV": 3.56, "gap_is_direct": true, "least_direct_gap_eV": 3.56, "density_g_per_cm3": 3.88, "volume_Å3_per_atom": 33.67, "magnetic_order": "none", "dimensions_of_bonding": 1, "is_polar": false, "nearest_neighbours_Å": {"Ga–Br": 2.31, "Sr–Br": 3.02}, "neighbours": {"Sr": "6 Br (2 at 3.02 and 4 at 3.11 Å) [SrBr₆ octahedron, angles 73 to 107°]", "Ga": "4 Br (1 at 2.31, 2 at 2.35 and 1 at 2.36 Å) [GaBr₄ tetrahedron, angles 103 to 115°]", "Br1": "1 Ga at 2.36 Å and 1 Sr at 3.02 Å", "Br2": "1 Ga at 2.31 Å", "Br3": "1 Ga at 2.35 Å and 1 Sr at 3.11 Å"}, "shortest_distances_of_other_pairs_Å": {"Sr–Ga": 3.95}, "lowest_mixture_of_other_formulas": [{"formula": "GaBr3", "space_group": "P2_1/c", "share_of_atoms": 0.727, "formation_energy_eV_per_atom": -0.912, "structure_is_from": "the Materials Project"}, {"formula": "SrBr2", "space_group": "P4/n", "share_of_atoms": 0.273, "formation_energy_eV_per_atom": -2.424, "structure_is_from": "the Materials Project"}], "energy_above_that_mixture_meV_per_atom": 5}, "structure": {"cell": {"a": 13.382, "b": 7.913, "c": 7.21, "beta": 103.98}, "sites": [["Sr", "2a", 0, 0, 0], ["Ga", "4i", 0.2009, 0, 0.6791], ["Br", "4i", 0.1808, 0, 0.3445], ["Br", "4i", 0.3773, 0, 0.7965], ["Br", "8j", 0.1152, 0.2326, 0.7723]], "relaxed_in": "r²SCAN+rVV10", "before_relaxation": {"source": "a calculated one from the Open Quantum Materials Database", "space_group": "C2/m", "cell": {"a": 13.511, "b": 10.424, "c": 6.806, "beta": 100.38}, "sites": [["Sr", "2a", 0, 0, 0], ["Ga", "4i", 0.2053, 0, 0.6661], ["Br", "4i", 0.1991, 0, 0.3131], ["Br", "4i", 0.3718, 0, 0.8233], ["Br", "8j", 0.1141, 0.1814, 0.757]]}}, "notes_on_the_results": {"notes": ["DFT reaches this structure both by itself and after a learned potential has taken the relaxation's first steps. No distortion of lower symmetry was looked for, except any that an order of spins or orbitals brings, so the crystal may be unstable against one.", "The crystal's relaxation moved far from the starting structure.", "Through its 6 Br, Sr shares edges with 2 Ga, and corners with 2 Ga. Through its 4 Br, Ga shares an edge with 1 Sr, and a corner with 1 Sr.", "The strongest bonds, judged by their lengths, form chains, and the shortest contact between those is Br–Br at 3.71 Å.", "The formation energy is relative to fcc Sr (ferromagnetic in r²SCAN+rVV10, unlike the real metal; the moments lower that metal by about 8 meV per Sr atom), α-Ga and solid Br₂.", "The crystal lies 35 meV per atom above another structure of this formula, one built by analogy with a form of SrAl₂Cl₈, in space group P2/c. That structure has a formation energy of −1.354 eV per atom and 32.4 Å³ per atom, and is listed with 22 atoms in its primitive cell. On its own mesh of k-points, that structure's gap is 3.5 eV in r²SCAN+rVV10.", "No moments survive from a start with parallel spins.", "The band gap is direct, at Γ."]}, "run_times": {"relaxation_and_ground_state": ["The learned potential PET-MAD, first guess at the structure, which DFT may not use (11 atoms): 14 s on 4 vCPUs (AMD EPYC).", "r²SCAN+rVV10 single point, 2 runs (11 atoms, 24 k-points, spin-polarised): 8 to 10 s each on 4 vCPUs (AMD EPYC).", "r²SCAN+rVV10 relaxation, 4 runs (11 atoms): from 6 s (30 k-points, 2 steps) to 13 s (24 k-points, 6 steps) on 16 vCPUs (Intel Xeon), summing to 42 s.", "r²SCAN+rVV10 relaxation (11 atoms, 12 k-points, 8 steps): 23 s on 4 vCPUs (Intel Xeon).", "r²SCAN+rVV10 single point with band energies (11 atoms, 30 k-points, bands at 62 k-points): 9 s on 16 vCPUs (Intel Xeon).", "r²SCAN+rVV10 single point with band energies, 2 runs (11 atoms, 30 k-points): 8 s (bands at 15 k-points) and 15 s (bands at 5 k-points) on 4 vCPUs.", "Together these used 19 vCPU-minutes."]}}